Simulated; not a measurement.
{"formula": "Rb4Ge(P2Se6)2", "space_group": "Pca2_1", "property": "a calculation that gave no result", "of": "the gap in a hybrid made for molecules, with unscreened exchange at long range", "method": {"name": "a long-range corrected hybrid, starting from the crystal as relaxed in r²SCAN+rVV10", "program": "The DFT code and perhaps", "settings": {"hybrid": "LC-wPBE"}, "in_general": "CAM-B3LYP (Yanai et al., 2004) and LC-ωPBE (Vydrov and Scuseria, 2006) lack a crystal's screening. Spin–orbit coupling and zero-point motion are left out. Allowing for those, in our tests CAM-B3LYP's gaps were 1 to 3 eV too wide in semiconductors and main-group oxides, and LC-ωPBE's 4 to 5, reaching 5 and 7 with partly filled d shells. CAM-B3LYP was within about 1 eV in alkali halides and alkaline-earth fluorides. The DFT code gives the levels and the moments. Our own scripts find the band edges, taking levels between the k-mesh's points from a like hybrid of shorter range."}, "notes": ["Its times may leave out other runs that it had begun."], "structure": {"cell": {"a": 14.108, "b": 7.304, "c": 24.288}, "sites": [["Rb", "4a", 0.0272, 0.2055, 0], ["Rb", "4a", 0.1218, 0.3158, 0.4004], ["Rb", "4a", 0.1632, 0.6947, 0.1292], ["Rb", "4a", 0.1789, 0.6843, 0.7735], ["Ge", "4a", 0.0829, 0.1524, 0.6938], ["P", "4a", 0.0486, 0.7529, 0.3063], ["P", "4a", 0.0981, 0.1924, 0.8422], ["P", "4a", 0.1094, 0.3597, 0.5617], ["P", "4a", 0.2139, 0.1284, 0.5757], ["Se", "4a", 0.0153, 0.7312, 0.0193], ["Se", "4a", 0.0547, 0.9685, 0.237], ["Se", "4a", 0.0598, 0.4866, 0.2687], ["Se", "4a", 0.0701, 0.4455, 0.6505], ["Se", "4a", 0.0951, 0.9327, 0.8819], ["Se", "4a", 0.1164, 0.9285, 0.6259], ["Se", "4a", 0.1347, 0.4289, 0.8898], ["Se", "4a", 0.1489, 0.8207, 0.3684], ["Se", "4a", 0.1721, 0.2138, 0.1284], ["Se", "4a", 0.1872, 0.5803, 0.5251], ["Se", "4a", 0.1975, 0.1891, 0.7648], ["Se", "4a", 0.246, 0.0159, 0.4974]], "relaxed_in": "r²SCAN+rVV10", "starting_structure": "a measured one from the Crystallography Open Database"}, "notes_on_the_results": {"notes": ["The run of LC-ωPBE didn't finish."]}, "run_times": {"this_calculation": ["LC-ωPBE single point (84 atoms, 4 k-points): 3.4 h on 32 vCPUs (Intel Xeon).", "The DFT code, double-range-separated hybrid single point with band energies, unfinished (84 atoms, 4 k-points, bands at 3 k-points): 19 h on 32 vCPUs (AMD EPYC).", "Together these used 709 vCPU-hours."]}}